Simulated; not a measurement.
{"formula": "LiMgPO4", "space_group": "Pnma", "property": "relaxed structure and ground state", "method": {"name": "revPBE+D3", "program": "dft", "in_general": "The crystal is relaxed with density functional theory in a plane-wave PAW code, using revPBE+D3, with spin. That is revPBE, a GGA functional, with the D3(BJ) correction for dispersion forces. DFT starts from a learned potential's guess (PET-MAD or PET-OMat) where that lies near the starting structure, and from the starting structure too where the guess goes far. A few collinear magnetic orders are tried wherever a moment survives, and the relaxation keeps the starting symmetry unless such an order lowers it. All this is at 0 K, for perfectly ordered crystals, without zero-point energy, spin–orbit coupling or a Hubbard U."}, "values": {"volume_Å3_per_atom": 9.94, "density_g_per_cm3": 3.01, "formation_energy_eV_per_atom": -2.552, "band_gap_eV": 5.83, "least_direct_gap_eV": 5.83, "magnetic_order": "none"}, "structure": {"cell": {"a": 10.1, "b": 5.885, "c": 4.681}, "sites": [["Li", "4a", 0, 0, 0], ["Mg", "4c", 0.2228, 0.25, 0.4795], ["P", "4c", 0.4071, 0.25, 0.9139], ["O", "4c", 0.0502, 0.25, 0.7074], ["O", "4c", 0.4016, 0.25, 0.2415], ["O", "8d", 0.1653, 0.5414, 0.275]], "relaxed_in": "revPBE+D3", "starting_structure": "a measured one from the Crystallography Open Database", "before_relaxation": {"space_group": "Pnma", "cell": {"a": 10.147, "b": 5.909, "c": 4.692}, "sites": [["Li", "4a", 0, 0, 0], ["Mg", "4c", 0.2217, 0.25, 0.482], ["P", "4c", 0.4048, 0.25, 0.9169], ["O", "4c", 0.0463, 0.25, 0.6986], ["O", "4c", 0.3983, 0.25, 0.241], ["O", "8d", 0.1664, 0.5442, 0.2804]]}}, "measured": ["Measured at an unlisted temperature: a = 10.147 Å, b = 5.909 Å and c = 4.692 Å (Journal of Crystallographic and Spectroscopic Research 12, 99, 1982; COD 1530053). The relaxed volume is 1.1% smaller. In the measured cell, the relaxed fractional coordinates put every atom within 0.06 Å of its measured place."], "notes_on_the_results": {"notes": ["Relaxed LiMgPO₄: space group Pnma, 28 atoms in the primitive cell, 9.94 Å³ per atom, 3.01 g/cm³", "Neighbours: Li has 6 O (2 at 2.07, 2 at 2.12 and 2 at 2.15 Å) [LiO₆ octahedron, angles 73 to 107°]. Mg has 6 O at 2.04 to 2.17 Å [MgO₆ octahedron, angles 69 to 114°]. P has 4 O (1 at 1.53, 1 at 1.55 and 2 at 1.57 Å). O1 has 1 P at 1.55 Å, 1 Mg at 2.04 Å and 2 Li at 2.07 Å. O2 has 1 P at 1.53 Å, 1 Mg at 2.12 Å and 2 Li at 2.15 Å. O3 has 1 P at 1.57 Å, 2 Mg at 2.05 and 2.17 Å and 1 Li at 2.12 Å. The shortest Li–Li distance is 2.94 Å, Li–Mg 3.16 Å and Mg–Mg 3.80 Å.", "Formation energy: −2.552 eV per atom, from bcc Li (space group Im-3m), hcp Mg (space group P6_3/mmc), black P (space group Cmce; measured enthalpies start from red P or else from white P, which lies higher) and O₂ molecules.", "Magnetism: no moments survive from a start with parallel spins.", "Band gap (revPBE+D3): 5.83 eV, direct, at Γ."]}, "run_times": {"this_calculation": ["The learned potential PET-MAD, first guess at the structure, which DFT may not use (28 atoms): 13 s on 4 vCPUs (AMD EPYC).", "revPBE+D3 single point, 2 runs (28 atoms): 41 s (144 k-points) and 50 s (36 k-points, spin-polarised) on 4 vCPUs (Intel Xeon).", "revPBE+D3 relaxation (28 atoms, 36 k-points, 6 steps): 9 s on 4 vCPUs (AMD EPYC).", "revPBE+D3 single point with band energies (28 atoms, 36 k-points, bands at 72 k-points): 9 s on 16 vCPUs (AMD EPYC).", "revPBE+D3 single point with band energies (28 atoms, 36 k-points, bands at 4 k-points): 21 s on 4 vCPUs (Intel Xeon).", "s-dftd3, D3 dispersion energies at several volumes (28 atoms): 1 s on 4 vCPUs (AMD EPYC).", "Together these used 11 vCPU-minutes."]}}